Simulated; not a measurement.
{"formula": "Ba4Nb2WO12", "space_group": "R3m", "property": "Seebeck coefficient against doping and temperature", "of": {"carriers": "holes"}, "method": {"name": "Boltzmann equation at a constant relaxation time, on HSE06's bands with spin–orbit coupling, as our own script fitted them to its levels and r²SCAN's", "program": "The DFT code and BoltzTraP2 26.3.1", "known_error": "In our only tests with gaps over 1 eV in r²SCAN, on three oxides and TiCoSb, whose gaps reach 2.2 eV, it fell short of all 14 measured coefficients, typically by a third. Our checks add no k-points between the lines that a note describes, so a value can occasionally be off by several times what they show, above all where many bands cross near an edge, as in a supercell."}, "notes": ["Each mass is that of one parabolic band with as many holes and the same conductivity or Seebeck coefficient.", "The values without an axis are for grains of all orientations side by side.", "While one sign of carrier conducts, the coefficient depends on how the relaxation time changes with energy, and not on its length. The second set of values has scattering in proportion to the density of states, which in doped crystals missed measurements by more, nearly always falling short, and sometimes had the wrong sign.", "Doping only moves the Fermi level in the static crystal's bands, which is crude at 10²¹ per cm³. Phonon drag and polarons are left out, and whether the crystal can be so doped or so heated isn't calculated.", "The remaining notes are on the crystal's structure and ground state.", "In a wide-gap oxide of Ti, V, Nb, Ta, Mo or W, the gap in r²SCAN is typically 0 to 15% below the measured edge of absorption, by our tests."], "caution": "Some of these results are doubtful; see the notes after them.", "values": {"net_doping_per_cm3": [1e+18, 1e+19, 1e+20, 1e+21], "seebeck_coefficient_microvolt_per_K": {"300 K": [792, 594, 395, 197], "600 K": [834, 636, 437, 236], "900 K": [855, 656, 458, 257]}, "seebeck_coefficient_with_scattering_by_density_of_states_microvolt_per_K": {"300 K": [751, 553, 359, 187], "600 K": [841, 642, 444, 249], "900 K": [862, 663, 465, 265]}, "seebeck_coefficient_by_axis_microvolt_per_K": {"a": {"300 K": [802, 603, 405, 206], "600 K": [842, 643, 444, 243], "900 K": [860, 661, 462, 262]}, "c": {"300 K": [741, 542, 343, 138], "600 K": [766, 567, 368, 162], "900 K": [790, 592, 393, 191]}}, "conductivity_over_relaxation_time_1e18_per_ohm_m_s": {"300 K": [0.0054, 0.054, 0.54, 5.4], "600 K": [0.005, 0.05, 0.5, 4.9], "900 K": [0.0045, 0.045, 0.45, 4.4]}, "conductivity_over_relaxation_time_by_axis_1e18_per_ohm_m_s": {"a": {"300 K": [0.0068, 0.068, 0.68, 7.0], "600 K": [0.0067, 0.067, 0.67, 6.7], "900 K": [0.0063, 0.063, 0.63, 6.2]}, "c": {"300 K": [0.0026, 0.026, 0.25, 2.2], "600 K": [0.0015, 0.014, 0.14, 1.2], "900 K": [0.00096, 0.0095, 0.094, 0.84]}}, "fermi_level_below_the_valence_band_top_eV": {"300 K": [-0.17, -0.11, -0.05, 0.02], "600 K": [-0.39, -0.28, -0.16, -0.03], "900 K": [-0.63, -0.45, -0.27, -0.08]}, "conductivity_mass_in_electron_masses": {"300 K": [5.2, 5.2, 5.2, 5.2], "600 K": [5.7, 5.7, 5.7, 5.8], "900 K": [6.2, 6.2, 6.2, 6.4]}, "seebeck_mass_in_electron_masses": {"300 K": [10, 10, 10, 9.3], "600 K": [7.0, 7.0, 7.0, 6.5], "900 K": [5.5, 5.5, 5.4, 5.2]}, "highest_power_factor_over_relaxation_time_1e10_W_per_m_K2_s": {"300 K": 21, "600 K": 27, "900 K": 29}, "doping_at_that_power_factor_per_cm3": {"300 K": 1e+21, "600 K": 1e+21, "900 K": 1e+21}, "seebeck_coefficient_at_that_power_factor_microvolt_per_K": {"300 K": 197, "600 K": 236, "900 K": 257}, "gap_of_these_bands_eV": 4.13}, "structure": {"cell": {"a": 5.785, "c": 28.143}, "sites": [["Ba", "3a", 0, 0, 0], ["Ba", "3a", 0, 0, 0.1532], ["Ba", "3a", 0, 0, 0.4232], ["Ba", "3a", 0, 0, 0.5792], ["Nb", "3a", 0, 0, 0.2898], ["Nb", "3a", 0, 0, 0.7127], ["W", "3a", 0, 0, 0.8678], ["O", "9b", 0.1631, 0.8369, 0.3277], ["O", "9b", 0.1637, 0.8363, 0.7428], ["O", "9b", 0.1645, 0.8355, 0.9141], ["O", "9b", 0.1753, 0.8247, 0.503]], "relaxed_in": "r²SCAN", "starting_structure": "a calculated one from the Materials Project"}, "ground_state": {"method": "r²SCAN", "program": "dft", "energy_above_hull_meV_per_atom": 0, "magnetic_order": "none"}, "notes_on_the_results": {"notes": ["The holes are so heavy that they may hop rather than move in bands, which the calculation assumes.", "The bands are r²SCAN's, corrected by a fit to HSE06's own levels at 34 k-points. Near the edges the fit misses a point that is left out of it by about 2 meV, on average.", "The bands have a gap of 4.13 eV, against a gap of 3.17 eV in r²SCAN with spin–orbit coupling.", "Within 0.3 eV of their top, the valence bands have maxima at Γ (one valley), at the zone-boundary point k = (0, 0, 1.5) (one valley, 0.02 eV lower) and at Γ (one valley, 0.04 eV lower). Here k is in the reciprocal axes of the conventional cell. Valleys with a barrier of under 15 meV between them count as one. Where two bands cross, the interpolation can make the crossing look like a valley.", "The sums count the calculated bands' states within 1.2 eV of the band edges, with BoltzTraP2's limit on the Fermi function's argument (fd._FD_XMAX) set to 60. For the second set, our script finds the mean squared velocity at each energy in bins of 0.005 meV, on up to eight randomly shifted k-meshes.", "BoltzTraP2 interpolated the bands from 189 k-points that symmetry leaves distinct, and misses further points near the edges by about 1 meV. The crystal's lattice planes lie up to 9.4 Å apart, so each k-point near a band edge was put on a line of 16 across the zone, at right angles to those planes. As a check, the sums were repeated with lines of half as many, and with a Fourier series that is smoother from one line to the next, each time with other random shifts. That changes the given tables of Seebeck coefficients and conductivities by 1% or less, with a coefficient's size taken as at least 86 μV/K and at most 500.", "The highest power factor is sought among the dopings of 10¹⁷ to 10²¹ per cm³ that give the coefficient the carriers' own sign, and leave the Fermi level within 0.5 eV of the gap. At 300, 600 and 900 K it is still rising at one of those limits."]}, "run_times": {"this_property": ["r²SCAN+SOC single point with band energies, 3 runs (19 atoms, 32 k-points): from 12 s (bands at 4 k-points) to 32 s (bands at 64 k-points) on 16 vCPUs (AMD EPYC), summing to 66 s.", "Gaussian-process model of a hybrid's correction to the bands, 3 runs: 1 to 2 s each on 4 vCPUs (Intel Xeon), summing to 4 s.", "HSE06+SOC single point with band energies, 2 runs (19 atoms, 16 k-points, light settings): 3.5 min (bands at 12 k-points) and 8.0 min (bands at 18 k-points) on 16 vCPUs.", "r²SCAN+SOC single point with band energies, 2 runs (19 atoms, 32 k-points): 53 s (bands at 72 k-points) and 69 s (bands at 71 k-points) on 16 vCPUs (Intel Xeon).", "BoltzTraP2, band interpolation and Boltzmann transport, 3 runs (19 atoms, 32 bands): from 33 s (97 irreducible k-points) to 39 s (189 irreducible k-points) on 4 vCPUs (AMD EPYC), summing to 1.9 min.", "BoltzTraP2, band interpolation and search for valleys (19 atoms, 32 bands, 52 irreducible k-points): 2 s on 4 vCPUs (AMD EPYC).", "Together these used 4.0 vCPU-hours."]}}